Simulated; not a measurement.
{"formula": "Li4Cr3Sn2V3O16", "space_group": "P1", "property": "electric field gradients and quadrupole couplings", "method": {"name": "r²SCAN+U (U = 1 eV on Cr and 1 eV on V)", "program": "dft", "known_error": "In our tests on 74 crystals, none a known magnet or with a U, 83 quadrupole couplings lay typically 10% from the measured ones, but small ones can be far off, and in four salts with nearly degenerate d orbitals Fe's Mössbauer splittings were mostly 1.6 to 3 times too large."}, "notes": ["The gradients are for atoms at rest. Vzz is the tensor's principal value of largest size. A coupling is the size of eQVzz/h, for the isotope's tabulated quadrupole moment Q (Stone, IAEA, INDC(NDS)-0833, 2021). A site's number counts its element's sites in the structure's order.", "Spin–orbit coupling is left out, which can move the gradients at and beside Sn. In our tests it moved some heavy elements' by next to nothing, and Bi's in Bi₂Se₃ by over half.", "The gradients are those of the magnetic state, whose order, uneven filling of the orbitals or slight distortion can give a site a gradient or an asymmetry that the structure's symmetry forbids. Where it makes a site's atoms differ, the largest is given. An NQR line leaves out the hyperfine field of that order, which would split it.", "The remaining notes are on the crystal's structure and ground state.", "In our tests on oxides, the gap in r²SCAN with a U missed measured ones by 0.5 eV on average, and was about as often too wide as too narrow.", "r²SCAN+U can choose the wrong magnetic order, or give one to a crystal that really has none."], "caution": "Some of these results are doubtful; see the notes after them.", "values": {"sites": {"Li1": {"Vzz_1e21_V_per_m2": -0.065, "asymmetry": 0.68, "isotope": "7Li", "quadrupole_coupling_size_MHz": 0.063, "highest_NQR_line_MHz": 0.034}, "Li2": {"Vzz_1e21_V_per_m2": -0.071, "asymmetry": 0.17, "isotope": "7Li", "quadrupole_coupling_size_MHz": 0.069, "highest_NQR_line_MHz": 0.034}, "Li3": {"Vzz_1e21_V_per_m2": 0.082, "asymmetry": 0.41, "isotope": "7Li", "quadrupole_coupling_size_MHz": 0.079, "highest_NQR_line_MHz": 0.041}, "Li4": {"Vzz_1e21_V_per_m2": 0.097, "asymmetry": 0.29, "isotope": "7Li", "quadrupole_coupling_size_MHz": 0.094, "highest_NQR_line_MHz": 0.048}, "Cr1": {"Vzz_1e21_V_per_m2": -0.67, "asymmetry": 0.73, "isotope": "53Cr", "quadrupole_coupling_size_MHz": 2.45, "highest_NQR_line_MHz": 1.33}, "Cr2": {"Vzz_1e21_V_per_m2": -1.3, "asymmetry": 0.39, "isotope": "53Cr", "quadrupole_coupling_size_MHz": 4.73, "highest_NQR_line_MHz": 2.43}, "Cr3": {"Vzz_1e21_V_per_m2": -1.64, "asymmetry": 0.58, "isotope": "53Cr", "quadrupole_coupling_size_MHz": 5.95, "highest_NQR_line_MHz": 3.14}, "Sn1": {"Vzz_1e21_V_per_m2": -2.94, "asymmetry": 0.2}, "Sn2": {"Vzz_1e21_V_per_m2": -3.66, "asymmetry": 0.48}, "V1": {"Vzz_1e21_V_per_m2": -7.45, "asymmetry": 0.47, "Vzz_axis": "towards a neighbouring O", "isotope": "51V", "quadrupole_coupling_size_MHz": 9.37, "highest_NQR_line_MHz": 1.96}, "V2": {"Vzz_1e21_V_per_m2": 3.88, "asymmetry": 0.8, "Vzz_axis": "at 22° to its shortest bond (to O)", "isotope": "51V", "quadrupole_coupling_size_MHz": 4.88, "highest_NQR_line_MHz": 0.974}, "V3": {"Vzz_1e21_V_per_m2": 5.05, "asymmetry": 0.27, "Vzz_axis": "towards a neighbouring O", "isotope": "51V", "quadrupole_coupling_size_MHz": 6.35, "highest_NQR_line_MHz": 1.35}, "O1": {"Vzz_1e21_V_per_m2": 4.07, "asymmetry": 0.78, "isotope": "17O", "quadrupole_coupling_size_MHz": 2.52, "highest_NQR_line_MHz": 0.691}, "O2": {"Vzz_1e21_V_per_m2": -6.9, "asymmetry": 0.92, "isotope": "17O", "quadrupole_coupling_size_MHz": 4.27, "highest_NQR_line_MHz": 1.15}, "O3": {"Vzz_1e21_V_per_m2": -6.7, "asymmetry": 0.93, "isotope": "17O", "quadrupole_coupling_size_MHz": 4.14, "highest_NQR_line_MHz": 1.11}, "O4": {"Vzz_1e21_V_per_m2": 5.61, "asymmetry": 0.61, "isotope": "17O", "quadrupole_coupling_size_MHz": 3.47, "highest_NQR_line_MHz": 0.98}, "O5": {"Vzz_1e21_V_per_m2": -2.56, "asymmetry": 0.39, "isotope": "17O", "quadrupole_coupling_size_MHz": 1.58, "highest_NQR_line_MHz": 0.462}, "O6": {"Vzz_1e21_V_per_m2": -3.86, "asymmetry": 0.75, "isotope": "17O", "quadrupole_coupling_size_MHz": 2.39, "highest_NQR_line_MHz": 0.658}, "O7": {"Vzz_1e21_V_per_m2": -3.35, "asymmetry": 0.52, "isotope": "17O", "quadrupole_coupling_size_MHz": 2.07, "highest_NQR_line_MHz": 0.593}, "O8": {"Vzz_1e21_V_per_m2": -3.97, "asymmetry": 0.87, "isotope": "17O", "quadrupole_coupling_size_MHz": 2.46, "highest_NQR_line_MHz": 0.664}, "O9": {"Vzz_1e21_V_per_m2": -3.81, "asymmetry": 0.54, "isotope": "17O", "quadrupole_coupling_size_MHz": 2.36, "highest_NQR_line_MHz": 0.673}, "O10": {"Vzz_1e21_V_per_m2": -2.63, "asymmetry": 0.08, "isotope": "17O", "quadrupole_coupling_size_MHz": 1.63, "highest_NQR_line_MHz": 0.487}, "O11": {"Vzz_1e21_V_per_m2": -6.89, "asymmetry": 0.86, "isotope": "17O", "quadrupole_coupling_size_MHz": 4.26, "highest_NQR_line_MHz": 1.15}, "O12": {"Vzz_1e21_V_per_m2": -6.38, "asymmetry": 0.96, "isotope": "17O", "quadrupole_coupling_size_MHz": 3.95, "highest_NQR_line_MHz": 1.05}, "O13": {"Vzz_1e21_V_per_m2": 5.76, "asymmetry": 0.65, "isotope": "17O", "quadrupole_coupling_size_MHz": 3.56, "highest_NQR_line_MHz": 0.999}, "O14": {"Vzz_1e21_V_per_m2": -3.85, "asymmetry": 0.52, "isotope": "17O", "quadrupole_coupling_size_MHz": 2.38, "highest_NQR_line_MHz": 0.681}, "O15": {"Vzz_1e21_V_per_m2": 2.02, "asymmetry": 0.92, "isotope": "17O", "quadrupole_coupling_size_MHz": 1.25, "highest_NQR_line_MHz": 0.335}, "O16": {"Vzz_1e21_V_per_m2": -2.07, "asymmetry": 0.79, "isotope": "17O", "quadrupole_coupling_size_MHz": 1.28, "highest_NQR_line_MHz": 0.35}}}, "structure": {"cell": {"a": 5.83, "b": 5.876, "c": 9.65, "alpha": 89.8, "beta": 89.55, "gamma": 60.12}, "sites": [["Li", "1a", 0, 0, 0], ["Li", "1a", -0.0008, 1.0006, 0.502], ["Li", "1a", 0.343, 0.3315, 0.1004], ["Li", "1a", 0.6751, 0.6682, 0.5983], ["Cr", "1a", 0.1732, 0.1698, 0.7806], ["Cr", "1a", 0.3433, 0.8297, 0.2815], ["Cr", "1a", 0.8337, 0.34, 0.281], ["Sn", "1a", 0.3321, 0.3339, 0.5013], ["Sn", "1a", 0.6693, 0.6631, 0.003], ["V", "1a", 0.1761, 0.656, 0.783], ["V", "1a", 0.6565, 0.1766, 0.7753], ["V", "1a", 0.8326, 0.829, 0.2752], ["O", "1a", 0.0388, 0.4809, 0.6575], ["O", "1a", 0.1619, 0.6809, 0.396], ["O", "1a", 0.1616, 0.1586, 0.395], ["O", "1a", 0.3254, 0.8348, 0.8921], ["O", "1a", 0.3628, 0.3109, 0.8914], ["O", "1a", 0.4909, 0.0348, 0.6549], ["O", "1a", 0.4934, 0.4804, 0.6539], ["O", "1a", 0.5205, 0.5181, 0.1581], ["O", "1a", 0.5256, 0.9652, 0.1563], ["O", "1a", 0.6818, 0.6769, 0.3863], ["O", "1a", 0.6811, 0.1603, 0.3934], ["O", "1a", 0.8438, 0.3183, 0.8967], ["O", "1a", 0.8465, 0.8321, 0.8925], ["O", "1a", 0.9729, 0.521, 0.1569], ["O", "1a", 0.9898, 0.0099, 0.6884], ["O", "1a", 0.9981, 0.9934, 0.1869]], "relaxed_in": "r²SCAN+U (U = 1 eV on Cr and 1 eV on V)", "starting_structure": "a calculated one from the Materials Project"}, "ground_state": {"method": "r²SCAN+U", "program": "dft", "energy_above_hull_meV_per_atom": 10, "magnetic_order": "antiferromagnetic"}, "notes_on_the_results": {"notes": ["By Löwdin's projections, V1's d orbitals hold 3.27 electrons, and dxy + dx²−y² − (dxz + dyz)/2 − dz² is −0.61, with z along the axis of Vzz; V2's d orbitals hold 3.17 electrons, and dxy + dx²−y² − (dxz + dyz)/2 − dz² is +0.47, with z along the axis of Vzz; V3's d orbitals hold 3.13 electrons, and dxy + dx²−y² − (dxz + dyz)/2 − dz² is +0.61, with z along the axis of Vzz. These counts move charge from anions to cations, so they compare only between sites with like neighbours, and to about 0.03 electron. A positive imbalance makes Vzz more positive, but uneven p orbitals, which aren't counted, often outweigh it.", "Where the asymmetry is near 1, Vzz's sign and axis say little.", "The remaining notes are on the crystal's structure and ground state.", "The electrons with a U may settle in several states, and this is the lowest that a search found in this cell."]}, "run_times": {"this_property": ["r²SCAN+U single point with electric field gradients (56 atoms, 84 k-points, spin-polarised): 12 min on 16 vCPUs (Intel Xeon).", "r²SCAN+U single point (56 atoms, 84 k-points, spin-polarised): 13 min on 16 vCPUs (Intel Xeon).", "Together these used 6.6 vCPU-hours."]}}